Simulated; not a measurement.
{"formula": "CaIr6Ge3Si", "space_group": "P-6m2", "property": "relaxed structure and formation energy", "method": {"name": "r²SCAN", "program": "our DFT code", "known_error": "On alloys and other crystals with few anions or none in our tests, it missed measured formation enthalpies by 0.05 eV per atom and volumes by 1.5% on average. Its competing phases and elements may have used any of our builds. Put on one zero, their energies agreed within 0.13 meV per atom in nine of ten, but about one magnetic run in fifty ended in another state."}, "notes": ["A learned potential took the relaxation's first steps, and DFT finished it. No distortion of lower symmetry was looked for, except any that an order of spins or orbitals brings, so the crystal may be unstable against one.", "The values with spin–orbit coupling rest on a further run, with no atom moved. All the others leave it out. In our tests on six compounds, our DFT code and VASP differed by 0.01 eV per atom on average in the coupling's effect on the formation energy.", "The hull is built from a list of measured and predicted phases of these elements, in the same method. Most of those were relaxed by a learned potential and then loosely by DFT, which in a few left the potential's cell as it was.", "In our tests the cohesive energies of 22 transition metals missed by 0.4 eV per atom on average, and a compound carries its elements' errors in proportion.", "The states at the Fermi level are averaged over about 0.1 eV.", "A label such as Ir1 counts that element's sites, in the structure's order.", "The formation energy is relative to fcc Ca, fcc Ir, diamond Ge and diamond Si.", "Our list of phases has no other structure of this formula, so none was compared."], "values": {"formation_energy_eV_per_atom": -0.584, "energy_above_hull_meV_per_atom": 0, "cohesive_energy_eV_per_atom": 6.14, "band_gap_eV": 0.0, "states_at_fermi_level_per_eV_per_atom": 0.31, "unenhanced_sommerfeld_coefficient_mJ_per_K2_per_mol_of_atoms": 0.73, "density_g_per_cm3": 14.13, "volume_Å3_per_atom": 15.38, "magnetic_order": "none", "formation_energy_with_spin_orbit_eV_per_atom": -0.556, "band_gap_with_spin_orbit_eV": 0.0, "states_at_fermi_level_with_spin_orbit_per_eV_per_atom": 0.32, "dimensions_of_bonding": 3, "is_polar": false, "nearest_neighbours_Å": {"Ir–Si": 2.44, "Ir–Ge": 2.45, "Ca–Ge": 3.06}, "neighbours": {"Ca": "6 Ge at 3.06 Å and 6 Ir at 3.16 Å", "Ir1": "1 Si at 2.44 Å, 4 Ge at 2.57 Å and 6 Ir (4 at 2.88 and 2 at 2.91 Å)", "Ir2": "2 Ge at 2.45 Å, 2 Si at 2.50 Å, 6 Ir (2 at 2.79 and 4 at 2.88 Å) and 2 Ca at 3.16 Å", "Ge": "6 Ir (2 at 2.45 and 4 at 2.57 Å), 2 Ge at 3.00 Å and 2 Ca at 3.06 Å", "Si": "9 Ir (3 at 2.44 and 6 at 2.50 Å) [tricapped trigonal prism]"}, "shortest_distances_of_other_pairs_Å": {"Ca–Ca": 3.84, "Si–Si": 3.84}, "lowest_mixture_of_other_formulas": [{"formula": "CaIr2Ge2", "space_group": "I4/mmm", "share_of_atoms": 0.455, "formation_energy_eV_per_atom": -0.736, "structure_is_from": "the Materials Project"}, {"formula": "Ir3Si2", "space_group": "P-3m1", "share_of_atoms": 0.227, "formation_energy_eV_per_atom": -0.68, "structure_is_by_analogy": true}, {"formula": "IrGe", "space_group": "Pnma", "share_of_atoms": 0.182, "formation_energy_eV_per_atom": -0.335, "structure_is_from": "the Materials Project"}, {"formula": "Ir", "share_of_atoms": 0.136}], "energy_above_that_mixture_meV_per_atom": -34}, "structure": {"cell": {"a": 7.134, "c": 3.839}, "sites": [["Ca", "1a", 0, 0, 0], ["Ir", "3j", 0.5308, 0.4692, 0], ["Ir", "3k", 0.2032, 0.7968, 0.5], ["Ge", "3k", 0.8069, 0.1931, 0.5], ["Si", "1c", "1/3", "2/3", 0]], "relaxed_in": "r²SCAN", "before_relaxation": {"source": "a guess, made by putting other elements into another crystal's structure, and relaxing or resizing it with learned potentials", "space_group": "P-6m2", "cell": {"a": 7.115, "c": 3.866}, "sites": [["Ca", "1a", 0, 0, 0], ["Ir", "3j", 0.5317, 0.4683, 0], ["Ir", "3k", 0.2036, 0.7964, 0.5], ["Ge", "3k", 0.8069, 0.1931, 0.5], ["Si", "1c", "1/3", "2/3", 0]]}}, "notes_on_the_results": {"notes": ["The relaxed crystal is itself among the listed phases, one built by analogy with a form of LaIr₆Ge₃Si.", "No lower state came from starting with parallel spins."]}, "run_times": {"relaxation_and_ground_state": ["The learned potential PET-MAD, first guess at the structure, which DFT may not use (11 atoms): 19 s on 4 vCPUs (AMD EPYC).", "Our DFT code, r²SCAN single point, 5 runs (11 atoms): from 10 s (225 k-points, light settings) to 28 s (637 k-points) on 4 vCPUs (AMD EPYC), summing to 98 s.", "Our DFT code, r²SCAN relaxation (11 atoms, 270 k-points, 5 steps): 9 s on 16 vCPUs (AMD EPYC).", "Our DFT code, r²SCAN single point with band energies (11 atoms, 360 k-points, bands at 128 k-points): 14 s on 16 vCPUs (AMD EPYC).", "Our DFT code, r²SCAN single point with density of states (11 atoms, 128 k-points, 1,024-point k-mesh for the density of states): 26 s on 4 vCPUs (AMD EPYC).", "Our DFT code, r²SCAN+SOC single point with density of states (11 atoms, 128 k-points, 1,024-point k-mesh for the density of states): 28 s on 16 vCPUs (AMD EPYC).", "Together these used 23 vCPU-minutes."]}}